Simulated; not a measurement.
{"formula": "YMg14Cu", "space_group": "Amm2", "property": "Bader charges", "method": {"name": "r²SCAN, with Bader's analysis of the density", "program": "our DFT code", "known_error": "In our tests on over 100 crystals, our DFT code's and VASP's mean charges of an element differed by 0.01 e in the median, and by about 0.3 e at most, in perchlorates, where our DFT code's match a calculation with all the electrons."}, "notes": ["A Bader charge is not an oxidation state: in a salt it's usually smaller, and in an alloy it also counts how the atoms share the space.", "Our own script averages the atoms' charges, and gives any maximum of the density on a bond between two like atoms of a non-metal or metalloid to those atoms.", "Electrons between the atoms, as in an electride, count as an atom's unless the density has a maximum there."], "caution": "Some of these results are doubtful; see the notes after them.", "structure": {"cell": {"a": 10.144, "b": 6.186, "c": 11.463}, "sites": [["Y", "2a", 0, 0, 0], ["Mg", "2b", 0.5, 0, 0.0199], ["Mg", "2b", 0.5, 0, 0.5161], ["Mg", "4c", 0.2153, 0, 0.3739], ["Mg", "4c", 0.2609, 0, 0.8531], ["Mg", "4d", 0, 0.2386, 0.7482], ["Mg", "4e", 0.5, 0.2437, 0.2681], ["Mg", "8f", 0.2491, 0.249, 0.6081], ["Cu", "2a", 0, 0, 0.5413]], "relaxed_in": "r²SCAN", "starting_structure": "a calculated one from the Alexandria database"}, "values": {"mean_charges_e": {"Y": null, "Mg": null, "Cu": -3.43}, "mean_basin_volumes_Å3": {"Y": 21.5, "Mg": 19.2, "Cu": 46.6}, "electrons_outside_the_atoms_per_formula_unit": null}, "ground_state": {"method": "r²SCAN", "program": "our DFT code", "energy_above_hull_meV_per_atom": 63, "magnetic_order": "none"}, "notes_on_the_results": {"notes": ["The density has maxima away from the nuclei, whose 2.38 electrons per formula unit belong to no atom.", "Some are so faint that a small change of the density could remove them. Y has +1.04 e with them and about +0.73 without and Mg has +0.34 e with them and about +0.19 without, so these charges are not settled.", "The basins leave out 6% of the cell, where the density is under 0.001 electrons per bohr³ or belongs to no atom.", "The remaining notes are on the crystal's structure and ground state.", "Learned potentials relaxed some other structures of this formula and put them higher, and DFT didn't calculate them, so one may still be lower."]}, "run_times": {"this_property": ["Our DFT code, r²SCAN single point with Bader charges (16 atoms, 648 k-points): 46 s on 16 vCPUs (AMD EPYC)."]}}